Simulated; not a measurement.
{"formula": "B8O", "space_group": "Pm", "property": "lattice thermal conductivity", "of": {"temperature_K": 300}, "method": {"name": "the phonons' Boltzmann equation with three-phonon, four-phonon and isotope scattering, and wave-like tunnelling between branches, on forces from r²SCAN", "program": "The DFT code, phono3py 4.13 and FourPhonon 1.3, with our own scripts for the force constants", "known_error": "In our test of r²SCAN near 300 K on 44 crystals that are bonded in three dimensions, it lay typically 13% above single crystals' measured values and 50% above polycrystals', and one in ten was off by a factor of 2."}, "notes": ["The conductivity is a mean over directions, for the perfect lattice as it is at 0 K, whether or not that survives to this temperature.", "The force constants were fitted to the forces in 142 randomly displaced supercells, with Born charges found by perturbation theory with r²SCAN.", "The strongest bonds set the cubic forces' share, which says little of a loosely held atom.", "The carriers' medians are weighted by the heat that each mode carries, and that of the free path needn't be the product of the other two. These medians follow whichever modes still carry the heat, so more scattering can raise them.", "Branches are counted from the lowest at each wavevector.", "The phonons' mesh has 245 wavevectors, and a listed mode's share of the heat is that of all its equivalent wavevectors together. The modes nearest Γ also stand for the longer waves that the mesh misses, so their shares, and those of the lowest frequencies, depend on the mesh.", "The grains' walls are taken to scatter every phonon. The values by axis within one grain include tunnelling.", "An element's sites are numbered in the order in which the structure lists them.", "Wavevectors q are in the reciprocal axes of the conventional cell.", "The remaining notes are on the crystal's structure and ground state.", "The gap in r²SCAN is typically 20 to 30% too narrow, by our tests."], "values": {"conductivity_W_per_m_K": 110, "conductivity_by_axis_W_per_m_K": {"a": 120, "b": 110, "c": 110}, "principal_conductivities_W_per_m_K": [110, 110, 120], "isotopically_pure_conductivity_W_per_m_K": 120, "conductivity_in_100_nm_grains_W_per_m_K": 29, "conductivity_by_axis_within_one_100_nm_grain_W_per_m_K": {"a": 32, "b": 29, "c": 27}, "frequency_below_which_heat_is_carried_in_100_nm_grains_cm-1": {"50%": 232, "90%": 435}, "percent_of_heat_by_the_lowest_three_branches_in_100_nm_grains": 63, "lattice_thermal_diffusivity_mm2_per_s": 48, "isochoric_heat_capacity_MJ_per_m3_K": 2.34, "heat_carriers": {"median_free_path_nm": 420, "median_speed_km_per_s": 8.1, "median_lifetime_ps": 39, "percent_of_heat_capacity_that_carries_half_the_heat": 0.73}, "frequency_below_which_heat_is_carried_cm-1": {"50%": 164, "90%": 289}, "percent_of_heat_by_frequency_cm-1": {"0 to 100": 15, "100 to 150": 33, "150 to 200": 23, "200 to 250": 13, "250 to 300": 7, "300 to 350": 3, "350 to 400": 2, "over 400": 4}, "percent_of_heat_by_branch": {"1": 28, "2": 34, "3": 24, "4": 3, "5": 3, "6": 1, "7 to 81": 7}, "modes_that_carry_the_most_heat": [{"branch": 3, "at": "q = (0, 0, 1/5)", "equivalent_wavevectors": 2, "frequency_cm-1": 118, "speed_km_per_s": 13, "lifetime_ps": 84, "percent_of_heat": 3.7}, {"branch": 3, "at": "q = (1/7, 0, 0)", "equivalent_wavevectors": 2, "frequency_cm-1": 126, "speed_km_per_s": 13, "lifetime_ps": 72, "percent_of_heat": 3.4}, {"branch": 3, "at": "q = (0, 1/7, 0)", "equivalent_wavevectors": 2, "frequency_cm-1": 125, "speed_km_per_s": 13, "lifetime_ps": 64, "percent_of_heat": 3.0}, {"branch": 2, "at": "q = (0, 1/7, 0)", "equivalent_wavevectors": 2, "frequency_cm-1": 81, "speed_km_per_s": 8.9, "lifetime_ps": 140, "percent_of_heat": 3.0}, {"branch": 2, "at": "q = (1/7, 0, 0)", "equivalent_wavevectors": 2, "frequency_cm-1": 86, "speed_km_per_s": 9.0, "lifetime_ps": 120, "percent_of_heat": 2.7}, {"branch": 2, "at": "q = (0, 0, 1/5)", "equivalent_wavevectors": 2, "frequency_cm-1": 84, "speed_km_per_s": 9.0, "lifetime_ps": 120, "percent_of_heat": 2.7}, {"branch": 3, "at": "q = (1/7, 1/7, 0)", "equivalent_wavevectors": 4, "frequency_cm-1": 167, "speed_km_per_s": 12, "lifetime_ps": 38, "percent_of_heat": 2.6}, {"branch": 2, "at": "q = (0, 1/7, 1/5)", "equivalent_wavevectors": 4, "frequency_cm-1": 111, "speed_km_per_s": 8.4, "lifetime_ps": 77, "percent_of_heat": 2.5}], "heat_capacity_weighted_anharmonic_linewidth_percent_of_frequency": 0.15, "cubic_forces_at_classical_thermal_displacements_percent_of_harmonic": 11, "four_phonon_percent_of_heat_carrying_phonons_scattering": 1, "tunnelling_percent_of_conductivity": 0}, "structure": {"cell": {"a": 5.121, "b": 5.3, "c": 7.338, "beta": 92.4}, "sites": [["B", "1a", 0, 0, 0], ["B", "1a", 0.2106, 0, 0.2024], ["B", "1a", 0.4521, 0, 0.7972], ["B", "1a", 0.6708, 0, 0.9961], ["B", "1b", 0.156, 0.5, 0.5068], ["B", "1b", 0.4852, 0.5, 0.5048], ["B", "1b", 0.6804, 0.5, 0.72], ["B", "1b", 0.9502, 0.5, 0.3018], ["B", "2c", 0.1636, 0.169, 0.8324], ["B", "2c", 0.1951, 0.2651, 0.0609], ["B", "2c", 0.4758, 0.2799, 0.9285], ["B", "2c", 0.5044, 0.1698, 0.1641], ["B", "2c", 0.6579, 0.3337, 0.3352], ["B", "2c", 0.681, 0.2391, 0.5662], ["B", "2c", 0.9648, 0.2373, 0.443], ["B", "2c", 0.986, 0.3345, 0.6756], ["O", "1a", 0.0869, 0, 0.3827], ["O", "1a", 0.5645, 0, 0.6191], ["O", "1b", 0.0735, 0.5, 0.1232]], "relaxed_in": "r²SCAN", "starting_structure": "a calculated one from the Materials Project"}, "ground_state": {"method": "r²SCAN", "program": "dft", "energy_above_hull_meV_per_atom": 20, "magnetic_order": "none"}, "notes_on_the_results": {"notes": ["The direction of the lowest principal value lies along b.", "The conductivity would be 1% higher without four-phonon scattering, and unchanged in the relaxation-time approximation.", "Our own correction for the longest sound waves, which phono3py's mesh samples poorly, gives 21% of the conductivity.", "By the fitted force constants, the lowest optical mode at Γ is 276 cm⁻¹, with 51% of its kinetic energy on O (22% on O2 and 22% on O3) and 49% on B; and the lowest mode of the waves that double the cell, at q = (0, 0, 1/2), is 179 cm⁻¹, moving the atoms mostly along b, with 82% of its kinetic energy on B (11% on B14 and 11% on B15) and 18% on O. A mode can be low because its atoms are heavy, so these shares needn't show which atom is held most loosely.", "A separate calculation of its harmonic spectrum, by frozen waves, found no imaginary mode at its own wavevectors."]}, "run_times": {"this_property": ["Drawing of randomly displaced supercells: 6 s on 4 vCPUs (AMD EPYC).", "r²SCAN single point, 146 runs: from 3 s (81 atoms, 2×2×2 k-mesh) to 17 s (135 atoms, 2×2×2 k-mesh) on 16 vCPUs, summing to 21 min.", "r²SCAN DFPT permittivity and Born charges with their ground state (27 atoms, 72 k-points, further k-points of its own for the field's response): 20 s on 16 vCPUs (Intel Xeon).", "phono3py and FourPhonon, phonon Boltzmann transport with three-phonon scattering and randomly sampled four-phonon processes, after a fit of force constants to given forces (27 atoms, 245 three-phonon q-points): 26 min on 16 vCPUs (Intel Xeon).", "Together these used 13 vCPU-hours."]}}